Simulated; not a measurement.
{"formula": "La2IrIn8", "space_group": "P4/mmm", "property": "phonon spectrum", "method": {"name": "harmonic phonons by finite displacements in r²SCAN", "program": "The DFT code for the forces and phonopy 4.13 for the interpolation, with our own scripts for the force constants and sums", "known_error": "In our tests on crystals that r²SCAN makes metals without moments, the entropy at 298 K was typically 2% from the measured one and at worst 13% too low (13 crystals), the highest optical frequency at Γ, without any longitudinal shift, typically 4% and at worst 14% (14), and the zone's boundary wasn't tested."}, "notes": ["The force constants are from frozen waves at 8 distinct wavevectors, on a superlattice that is at least 13 Å across.", "The electrons are smeared by 0.15 eV, which weakens any anomaly that comes from the Fermi surface.", "The sums over the modes are given whether or not the crystal survives to each temperature, and leave out anharmonicity, thermal expansion and the electrons' part.", "The k-points can move a metal's low modes far: in our tests a denser mesh raised one by half in one metal, and made a large imaginary one real in another.", "An instability that the Fermi surface causes between the calculated wavevectors could be missed, as could a weak one to a uniform strain.", "The Debye temperature is that of a Debye spectrum with the same mean frequency, and can lie far from the usual one, which rests on the sound waves.", "The dispersion's lines are in the reciprocal axes of the conventional cell, and run from Γ up to the wave that doubles the primitive cell. A point with * is interpolated, which is least sure for the lowest branches, and can make a real mode imaginary.", "The values leave out spin–orbit coupling."], "values": {"has_imaginary_modes": false, "highest_frequency_cm-1": 177, "optical_frequencies_at_gamma_cm-1": [51, 51, 52, 52, 72, 73, 74, 74, 77, 77, 83, 87, 90, 90, 96, 99, 99, 108, 126, 126, 126, 140, 141, 141, 151, 155, 155, 168, 168, 173], "frequencies_at_zone_boundary_cm-1": {"A": [25, 37, 42, 44, 54, 64, 72, 72, 75, 75, 79, 79, 85, 90, 90, 91, 91, 97, 107, 107, 109, 109, 113, 122, 135, 141, 141, 144, 144, 169, 169, 174, 176], "Z": [26, 26, 30, 30, 42, 53, 64, 64, 73, 73, 75, 75, 76, 77, 90, 94, 95, 95, 96, 96, 114, 129, 129, 129, 138, 138, 138, 151, 155, 155, 169, 169, 173], "M": [26, 35, 44, 45, 58, 61, 69, 69, 76, 79, 79, 79, 79, 87, 87, 95, 95, 97, 108, 109, 109, 114, 118, 121, 131, 136, 136, 151, 151, 167, 167, 174, 177], "R": [50, 57, 60, 61, 61, 70, 74, 74, 76, 76, 77, 79, 81, 93, 93, 96, 99, 101, 102, 109, 112, 118, 120, 122, 126, 130, 130, 149, 154, 157, 163, 165, 166], "X": [52, 57, 58, 58, 63, 68, 71, 74, 78, 80, 81, 81, 82, 87, 90, 99, 101, 102, 104, 109, 111, 113, 117, 124, 130, 132, 135, 148, 155, 156, 163, 165, 166]}, "dispersion_cm-1": {"(ζ, 0, 0)": {"ζ = 0": [0, 0, 0, 51, 51, 52, 52, 72, 73, 74, 74, 77, 77, 83, 87, 90, 90, 96, 99, 99, 108, 126, 126, 126, 140, 141, 141, 151, 155, 155, 169, 169, 173], "ζ = 1/4*": [36, 39, 53, 55, 56, 61, 61, 73, 74, 78, 80, 81, 87, 87, 88, 90, 94, 94, 98, 100, 112, 116, 121, 132, 134, 136, 136, 151, 154, 156, 165, 167, 170], "ζ = 1/2": [52, 57, 58, 58, 63, 68, 71, 74, 78, 80, 81, 81, 82, 87, 90, 99, 101, 102, 104, 109, 111, 113, 117, 124, 130, 132, 135, 148, 155, 156, 163, 165, 166]}, "(ζ, ζ, 0)": {"ζ = 0": [0, 0, 0, 51, 51, 52, 52, 72, 73, 74, 74, 77, 77, 83, 87, 90, 90, 96, 99, 99, 108, 126, 126, 126, 140, 141, 141, 151, 155, 155, 169, 169, 173], "ζ = 1/4": [44, 49, 50, 54, 54, 60, 72, 72, 73, 75, 77, 87, 89, 89, 90, 93, 94, 95, 97, 107, 107, 118, 124, 127, 129, 131, 132, 149, 154, 162, 163, 168, 173], "ζ = 1/2": [26, 35, 44, 45, 58, 61, 69, 69, 76, 79, 79, 79, 79, 87, 87, 95, 95, 97, 108, 109, 109, 114, 118, 121, 131, 136, 136, 151, 151, 167, 167, 174, 177]}, "(0, 0, ζ)": {"ζ = 0": [0, 0, 0, 51, 51, 52, 52, 72, 73, 74, 74, 77, 77, 83, 87, 90, 90, 96, 99, 99, 108, 126, 126, 126, 140, 141, 141, 151, 155, 155, 169, 169, 173], "ζ = 1/4*": [14, 14, 25, 41, 41, 60, 60, 65, 74, 74, 75, 76, 76, 79, 89, 92, 92, 95, 98, 98, 112, 127, 127, 127, 139, 139, 139, 151, 155, 155, 169, 169, 173], "ζ = 1/2": [26, 26, 30, 30, 42, 53, 64, 64, 73, 73, 75, 75, 76, 77, 90, 94, 95, 95, 96, 96, 114, 129, 129, 129, 138, 138, 138, 151, 155, 155, 169, 169, 173]}}, "density_of_states": {"bin_width_cm-1": 10, "percent_of_modes": [0, 0, 1, 2, 5, 8, 5, 14, 9, 14, 6, 3, 8, 7, 4, 4, 8, 3]}, "mean_frequency_cm-1": 102, "mean_frequency_by_element_cm-1": {"La": 116, "Ir": 104, "In": 98}, "debye_temperature_of_the_mean_frequency_K": 195, "widest_gap_cm-1": 0, "zero_point_energy_meV_per_atom": 18.9, "vibrational_free_energy_meV_per_atom": {"50 K": 18, "100 K": 10, "200 K": -19, "298 K": -60, "600 K": -231, "1000 K": -517}, "vibrational_entropy_J_per_K_mol_atoms": {"50 K": 7.7, "100 K": 19.7, "200 K": 35.3, "298 K": 44.9, "600 K": 62.2, "1000 K": 74.9}, "isochoric_heat_capacity_J_per_K_mol_atoms": {"50 K": 13.3, "100 K": 20.7, "200 K": 23.7, "298 K": 24.4, "600 K": 24.8, "1000 K": 24.9}, "isochoric_specific_heat_at_298_K_J_per_g_K": 0.193, "mean_on_site_force_constant_N_per_m": {"La": 120, "Ir": 138, "In": 74}, "rms_displacement_along_one_axis_at_298_K_Å": {"La": 0.078, "Ir": 0.079, "In": 0.105}, "rms_displacement_along_one_axis_at_0_K_Å": {"La": 0.034, "Ir": 0.032, "In": 0.042}, "rms_displacement_by_axis_at_298_K_Å": {"La": {"c": 0.08, "perpendicular to c": 0.077}, "Ir": {"c": 0.088, "perpendicular to c": 0.075}, "In": {"c": 0.102, "perpendicular to c": 0.107}}}, "structure": {"cell": {"a": 4.728, "c": 12.422}, "sites": [["La", "2g", 0, 0, 0.3045], ["Ir", "1a", 0, 0, 0], ["In", "2e", 0, 0.5, 0.5], ["In", "2h", 0.5, 0.5, 0.3053], ["In", "4i", 0, 0.5, 0.1181]], "relaxed_in": "r²SCAN", "starting_structure": "a measured one from the Crystallography Open Database"}, "ground_state": {"method": "r²SCAN", "program": "dft", "energy_above_hull_meV_per_atom": 2, "magnetic_order": "none"}, "notes_on_the_results": {"notes": ["The zone's boundary is listed only where a wave doubles the cell. The softest mode there has 100% of its kinetic energy on In, and moves the atoms mostly perpendicular to c. In moves furthest.", "The spectrum has no gap wider than 6 cm⁻¹."]}, "run_times": {"this_property": ["r²SCAN single point (11 atoms, 512 k-points): 35 s on 4 vCPUs (AMD EPYC).", "r²SCAN single point, 43 runs: from 43 s (11 atoms, 512 k-points) to 7.9 min (44 atoms, 128 k-points) on 16 vCPUs, summing to 1.9 h.", "phonopy, phonon spectrum and thermal properties from given force constants (11 atoms): 2 s on 4 vCPUs (AMD EPYC).", "phonopy, phonon density of states from given force constants (11 atoms): 2 s on 4 vCPUs (AMD EPYC).", "phonopy, phonon dispersion from given force constants (11 atoms): 2 s on 4 vCPUs (AMD EPYC).", "Together these used 30 vCPU-hours."]}}